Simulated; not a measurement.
{"title": "The resistivity that dilute O adds to Al3Ni", "method": "Plane-wave PAW DFT in our DFT code, at 570 eV with a Fermi–Dirac smearing of 0.1 eV. In a small cell of 64 sites, r²SCAN relaxed each defect from one or more shaken starts with no symmetry, and the lowest end was searched for lower electronic and magnetic states in each functional but LAK, which is run without spin, and only where r²SCAN finds no moment. A moment that gains under 0.01 eV is dropped. That form, and up to two within 0.2 eV of it, were then relaxed with their symmetry held in a large cell of 192 sites at the crystal's own lattice, which chose between them. The resistivity is that of a lone defect in the infinite metal, to all orders in the large cell's self-consistent potential (on 3×3×3 k-points), and is averaged over its equivalent sites and orientations. One at.% is one defect for each 100 of the crystal's atoms. At the Al site 8d and the Ni site, a separate search in that small cell began with the guest in holes beside the empty site, or in the place of an unlike neighbour that had moved onto it. A few of its lowest new ends were further starts, and were ranked in the large cell too. One is taken if it's lower by about 0.02 eV or more. At the Al site 8d, a lower form of another sort, with the guest well off that site or a host atom off its own, is given separately, as a pair. Its gain is from the final runs, while the energies of the next lowest ends are the relaxations', so the two can differ. PBEsol, RPBE and LAK take the same structure, scaled to their own volume of the crystal. It's the cold, dilute limit, with no phonons, clusters or Kondo effect, and with no spin–orbit coupling unless that is named.", "our tests": "In our r²SCAN tests on about ten symmetric defects in six good metals, a denser mesh or a smearing of 0.04 eV changed the resistivity by at most 2%, and a cell of half the size by at most 4% (or 5% for one very weak scatterer). On 28 impurities' places, about twice as many fresh starts of the same kinds found nothing lower by more than about 0.01 eV, but other kinds of start often did. The functionals' spread is no bound on the error. Every guest between the sites also had a separate search, which began with it in a host atom's place. That found a lower form for about one in twelve, all in compounds, and their records give that form or tell of it. About half of all the guests between the sites also had a wider search in VASP, which led to a form lower than ours for about 4% of them, so some of the rest probably have one too. Where H, B, C, N, O, F, P, S, Cl or Ar stands for a host atom, it was also searched from farther off that site. That found a lower form or pair at about one site in five, as their records say. Other guests had that search only in a few roomy hosts. About 600 of the searched sites also had a wider search in VASP, which led to a still lower form or pair at about 4% of them, so some of the rest probably have one too.", "lab check": "This method passed its lab check on elemental metals. The main method differed from the measured residual resistivities of 67 solutes and vacancies, in 12 elemental metals, by 30% on average, where our limit for passing is 35%. The 6 vacancies were off by a factor of 1.6 on average (5 too high), and the 12 solutes in cobalt by a factor of 1.6 on average (11 too low). The worst was a magnetic solute, too low by a factor of 4.9 in r²SCAN, but within a quarter in three other functionals. The main method differed from 6 less certain values, among them Ru's only two, by a factor of 2.3 on average. We found no measurement for Rh, Ir or a compound.", "host": {"formula": "Al3Ni", "structure": "space group Pnma", "space group": "Pnma (62)", "a, b and c in r²SCAN, Å": [6.581, 7.308, 4.77]}, "defects": [{"defect": "O between the sites", "the added resistivity in the dilute limit, in µΩ·cm per at.%, as a mean over directions": {"r²SCAN": 27.0, "PBEsol": 25.8, "RPBE": 25.6, "LAK": 27.5}, "the methods' range, as % of their mean": 7, "that resistivity along each axis, in r²SCAN": {"a": 27.8, "b": 22.9, "c": 30.1}, "that resistivity from the small cell, in r²SCAN": {"relaxed": 27.0}, "the relaxed defect, in r²SCAN": {"nearest atoms' distances from it, Å (and those of their sites in the perfect crystal)": ["1 Al at 1.84 (1.66)", "1 Al at 1.85 (1.66)", "1 Al at 1.89 (1.90)", "1 Al at 2.01 (2.17)"], "largest move of a host atom, Å": 0.19, "swelling of the crystal at a fixed number of sites, Å³, from the stress": 7.2, "Bader charge, e": -1.89, "host atoms' median Bader charges, e": {"Ni": -4.44}}, "search": {"starts": 7, "of which ended in this form": 3, "next lowest ends, in r²SCAN": [{"eV higher, in the small cell": 0.39, "nearest atoms": {"Al": 3, "Ni": 1}, "shortest distance, Å": 1.8}, {"eV higher, in the small cell": 0.92, "nearest atoms": {"Al": 3, "Ni": 1}, "shortest distance, Å": 1.8}, {"eV higher, in the small cell": 1.63, "nearest atoms": {"Al": 3, "Ni": 1}, "shortest distance, Å": 1.83}]}}, {"defect": "O bound to a vacancy on the Al site 4c", "the added resistivity in the dilute limit, in µΩ·cm per at.%, as a mean over directions": {"r²SCAN": 46.8, "PBEsol": 44.4, "RPBE": 44.2, "LAK": 48.2}, "the methods' range, as % of their mean": 9, "that resistivity along each axis, in r²SCAN": {"a": 50.8, "b": 35.9, "c": 53.7}, "that resistivity from the small cell, in r²SCAN": {"relaxed": 45.6, "with the host's atoms left on their sites": 45.6}, "the relaxed defect, in r²SCAN": {"nearest atoms' distances from it, Å (and those of their sites in the perfect crystal)": ["1 Al at 1.78 (1.62)", "1 Al at 1.78 (1.68)", "1 Al at 1.83 (1.84)"], "largest move of a host atom, Å": 0.22, "distance from the site's middle, Å": 2.26, "swelling of the crystal at a fixed number of sites, Å³, from the stress": 6.3, "Bader charge, e": -1.81, "host atoms' median Bader charges, e": {"Ni": -4.44}}, "search": {"starts": 11, "of which ended in this form": 1, "next lowest ends, in r²SCAN": [{"eV higher, in the small cell": 0.26, "nearest atoms": {"Al": 4}, "shortest distance, Å": 1.85}, {"eV higher, in the small cell": 0.6, "nearest atoms": {"Al": 2, "Ni": 1}, "shortest distance, Å": 1.78}, {"eV higher, in the small cell": 0.72, "nearest atoms": {"Al": 2, "Ni": 1}, "shortest distance, Å": 1.81}]}}, {"defect": "O bound to a vacancy on the Al site 8d", "the added resistivity in the dilute limit, in µΩ·cm per at.%, as a mean over directions": {"r²SCAN": 37.6, "PBEsol": 36.4, "RPBE": 36.5, "LAK": 38.6}, "the methods' range, as % of their mean": 6, "that resistivity along each axis, in r²SCAN": {"a": 42.1, "b": 32.0, "c": 38.7}, "that resistivity from the small cell, in r²SCAN": {"relaxed": 37.3, "with the host's atoms left on their sites": 38.8}, "the relaxed defect, in r²SCAN": {"nearest atoms' distances from it, Å (and those of their sites in the perfect crystal)": ["1 Al at 1.80 (1.57)", "1 Al at 1.84 (1.99)", "1 Al at 1.88 (2.26)"], "largest move of a host atom, Å": 0.43, "distance from the site's middle, Å": 1.57, "swelling of the crystal at a fixed number of sites, Å³, from the stress": 1.8, "Bader charge, e": -1.77, "host atoms' median Bader charges, e": {"Ni": -4.42}}, "search": {"starts": 10, "of which ended in this form": 1, "next lowest ends, in r²SCAN": [{"eV higher, in the large cell": 0.0, "nearest atoms": {"Al": 4}, "shortest distance, Å": 1.85}, {"eV higher, in the small cell": 0.4, "nearest atoms": {"Al": 3, "Ni": 1}, "shortest distance, Å": 1.78}, {"eV higher, in the small cell": 0.68, "nearest atoms": {"Al": 3, "Ni": 1}, "shortest distance, Å": 1.79}]}, "doubts": ["Some of these results are doubtful; see the notes after them."], "notes_on_the_results": {"doubts": ["In r²SCAN it's only metastable, since the same atoms are 0.54 eV lower as a pair: O near the Al site 8d, with its atom gone and one or more others displaced.", "Another form lies within 0.04 eV, and may be the real one."]}}, {"defect": "O bound to a vacancy on the Ni site", "the added resistivity in the dilute limit, in µΩ·cm per at.%, as a mean over directions": {"r²SCAN": 38.8, "PBEsol": 36.9, "RPBE": 36.7, "LAK": 40.1}, "the methods' range, as % of their mean": 9, "that resistivity along each axis, in r²SCAN": {"a": 43.2, "b": 30.4, "c": 42.8}, "that resistivity from the small cell, in r²SCAN": {"relaxed": 37.9, "with the host's atoms left on their sites": 33.1}, "the relaxed defect, in r²SCAN": {"nearest atoms' distances from it, Å (and those of their sites in the perfect crystal)": ["1 Al at 1.82 (1.55)", "1 Al at 1.83 (1.56)", "1 Al at 1.91 (1.98)", "1 Al at 2.08 (2.31)"], "largest move of a host atom, Å": 0.31, "distance from the site's middle, Å": 2.16, "swelling of the crystal at a fixed number of sites, Å³, from the stress": 3.1}, "search": {"starts": 12, "of which ended in this form": 2, "next lowest ends, in r²SCAN": [{"eV higher, in the small cell": 0.3, "nearest atoms": {"Al": 3}, "shortest distance, Å": 1.78}, {"eV higher, in the small cell": 0.34, "nearest atoms": {"Al": 3}, "shortest distance, Å": 1.81}, {"eV higher, in the small cell": 0.45, "nearest atoms": {"Al": 4}, "shortest distance, Å": 1.81}]}}], "lower pairs": [{"defect": "O near the Al site 8d, with its atom gone and one or more others displaced", "the added resistivity in the dilute limit, in µΩ·cm per at.%, as a mean over directions": {"r²SCAN": 50.0, "PBEsol": 47.5, "RPBE": 47.3, "LAK": 51.5}, "the methods' range, as % of their mean": 9, "its energy less that of O bound to a vacancy on the Al site 8d, which has the same atoms, eV": {"r²SCAN": -0.54, "PBEsol": -0.58, "RPBE": -0.48}, "that resistivity along each axis, in r²SCAN": {"a": 52.4, "b": 39.8, "c": 57.7}, "that resistivity from the small cell, in r²SCAN": {"relaxed": 48.6}, "the relaxed defect, in r²SCAN": {"nearest atoms' distances from it, Å (and those of their sites in the perfect crystal)": ["1 Al at 1.83 (1.54)", "1 Al at 1.83 (1.58)", "1 Al at 1.94 (1.95)", "1 Al at 2.09 (2.35)"], "largest move of a host atom, Å": 2.25, "distance from the site's middle, Å": 4.08, "its distance from the nearest site, which is Al's, Å": 1.54, "host atoms that moved over 1 Å": ["Ni by 2.25 Å, to 0.22 Å from the nearest site, which is Al's"], "swelling of the crystal at a fixed number of sites, Å³, from the stress": -5.2, "Bader charge, e": -1.88, "host atoms' median Bader charges, e": {"Ni": -4.41}}, "search": {"starts": 12, "of which ended in this form": 1, "next lowest ends, in r²SCAN": [{"eV higher, in the large cell": 0.15, "nearest atoms": {"Al": 4}, "shortest distance, Å": 1.83}, {"eV higher, in the large cell": 0.54, "nearest atoms": {"Al": 3}, "shortest distance, Å": 1.8}, {"eV higher, in the large cell": 0.54, "nearest atoms": {"Al": 4}, "shortest distance, Å": 1.85}]}}], "where it sits": {"about": "Each place's energy over the lowest one's, in eV, with any host atom that it replaces returned to the crystal. Vibrations are left out, and this doesn't say how much dissolves. Those of the lower pairs that have a displaced host atom are left out of all this, and can be the lowest near a bound. The energies depend on the host's chemical potentials, and are given at the two outer bounds, where one of its own point defects costs nothing. A compound that forms a second phase first can stop an eV or more short of either. A functional is left out if those defects lack it, or if in it they would form by themselves. A place that is lowest at both bounds is lowest at any composition, and otherwise these don't settle it.", "at the bound that is rich in Al": {"between the sites": {"r²SCAN": 0.93, "PBEsol": 0.79, "RPBE": 0.78}, "bound to a vacancy on the Al site 4c": {"r²SCAN": 2.53, "PBEsol": 2.53, "RPBE": 2.18}, "bound to a vacancy on the Al site 8d": {"r²SCAN": 2.68, "PBEsol": 2.61, "RPBE": 2.34}, "bound to a vacancy on the Ni site": {"r²SCAN": 0.0, "PBEsol": 0.0, "RPBE": 0.0}}, "at the bound that is rich in Ni": {"between the sites": {"r²SCAN": 0.0, "PBEsol": 0.0, "RPBE": 0.0}, "bound to a vacancy on the Al site 4c": {"r²SCAN": 0.95, "PBEsol": 1.13, "RPBE": 0.83}, "bound to a vacancy on the Al site 8d": {"r²SCAN": 1.11, "PBEsol": 1.21, "RPBE": 1.0}, "bound to a vacancy on the Ni site": {"r²SCAN": 1.03, "PBEsol": 1.05, "RPBE": 0.92}}, "halfway between those": {"between the sites": {"r²SCAN": 0.0, "PBEsol": 0.0, "RPBE": 0.0}, "bound to a vacancy on the Al site 4c": {"r²SCAN": 1.28, "PBEsol": 1.43, "RPBE": 1.11}, "bound to a vacancy on the Al site 8d": {"r²SCAN": 1.43, "PBEsol": 1.52, "RPBE": 1.28}, "bound to a vacancy on the Ni site": {"r²SCAN": 0.05, "PBEsol": 0.13, "RPBE": 0.07}}}, "series": ["The resistivity of O between the sites in conductors for wiring", "The resistivity of foreign atoms between the sites of Al3Ni", "The resistivity of O in place of an atom in conductors for wiring", "The resistivity of foreign atoms on the Al site 4c of Al3Ni", "The resistivity of foreign atoms on the Al site 8d of Al3Ni", "The resistivity of foreign atoms on the Ni site of Al3Ni", "The resistivity of O paired with a vacancy or a displaced atom in conductors for wiring"], "structures, in r²SCAN": {"crystal": {"primitive vectors, Å": [[0.0, 0.0, 4.7698], [6.5805, 0.0, 0.0], [0.0, 7.3082, 0.0]], "atoms, Å": ["Al 0.0608 1.8271 4.3688", "Al 1.1233 3.2417 1.7423", "Al 1.1233 0.4124 1.7423", "Al 2.1669 4.0666 4.1272", "Al 4.4136 3.2417 0.6427", "Al 5.4572 6.8958 3.0276", "Al 4.4136 0.4124 0.6427", "Al 5.4572 4.0666 3.0276", "Al 2.1669 6.8958 4.1272", "Al 3.3511 1.8271 2.786", "Al 6.5197 5.4812 0.4011", "Al 3.2294 5.4812 1.9838", "Ni 5.7259 1.8271 2.1173", "Ni 2.4356 1.8271 0.2676", "Ni 0.8546 5.4812 2.6526", "Ni 4.1449 5.4812 4.5022"], "supercell, in primitive vectors": [[0, 0, -2], [0, -2, -1], [-3, 0, -1]]}, "O between the sites": {"place in the crystal, Å": [0.77, -0.132, 0.215], "nearest atoms, from there": ["O 0 0 0", "Al 1.531 -0.262 -0.981", "Al 0.414 0.598 1.699", "Al -0.854 -1.663 0.25", "Al -0.657 1.808 -0.575", "Ni 1.792 2.086 0.109", "Al -1.968 -0.337 -2.055", "Ni 0.102 -1.732 -2.453", "Ni 0.08 -1.726 2.548", "Al -3.027 0.558 0.444", "Ni -1.639 1.957 1.909", "Al 0.341 0.535 -3.263", "Al -1.906 -0.287 2.817", "Al 1.359 -3.09 -0.87", "Al 2.457 -1.702 1.807", "Ni -3.192 -1.674 -0.472", "Al 0.334 3.379 1.5", "Al 3.655 0.548 0.45", "Ni -1.619 1.939 -2.818", "Ni 3.37 -1.699 -0.461", "Al 2.574 1.999 -2.185", "Al -1.864 -3.099 -1.942", "Al 2.618 2.007 2.569", "Al 0.359 -3.912 1.541", "Al 1.413 -0.322 3.983", "Al 2.47 -1.755 -3.041", "Al -2.94 3.345 0.415"]}, "O bound to a vacancy on the Al site 4c": {"place in the crystal, Å": [0.061, 1.827, 4.369], "nearest atoms, from there": ["O 0.749 2.04 0.618", "Ni -0.945 0.001 -2.378", "Al 0.946 -1.402 2.039", "Ni 2.545 -0.113 0.761", "Al -2.153 -1.359 1.035", "Al 0.999 1.297 2.22", "Al -2.23 1.358 1.065", "Al -1.169 -2.198 -1.37", "Ni -0.99 -0.013 2.671", "Al -1.167 2.214 -1.399", "Al 2.132 -2.257 -0.23", "Al 1.063 -1.39 -2.605", "Al 2.227 2.208 -0.363", "Al 1.057 1.39 -2.645", "Al -3.241 -0.001 -1.567", "Al 3.287 -0.034 -1.563", "Al -0.113 3.631 0.873", "Al -0.105 -3.662 0.788", "Ni 0.796 -3.651 -1.726", "Ni 0.831 3.683 -1.871", "Ni -4.219 -0.009 0.67", "Al -1.183 -2.26 3.448", "Al -1.194 2.25 3.454", "Ni -2.447 3.596 0.14", "Ni -2.468 -3.619 0.134", "Al 3.286 -0.028 3.167", "Al -2.252 -1.422 -3.761"]}, "O bound to a vacancy on the Al site 8d": {"place in the crystal, Å": [1.123, 3.242, 1.742], "nearest atoms, from there": ["O -0.144 0.246 -1.545", "Al -1.063 1.853 -1.199", "Ni 1.399 -1.463 -1.409", "Ni -2.072 -1.472 0.379", "Al -2.09 0.797 1.266", "Ni -0.271 2.359 1.007", "Al 0.977 0.781 2.267", "Al -1.085 -1.266 -1.998", "Al -0.024 -2.783 0.041", "Al 2.224 -1.399 1.012", "Al 1.233 0.822 -2.544", "Al 2.06 2.195 0.249", "Al -1.062 -1.438 2.591", "Al 3.351 0.004 -1.08", "Al -3.387 -0.013 -1.043", "Ni 1.302 -1.413 3.257", "Al -1.174 2.269 3.425", "Ni 3.044 2.249 -1.984", "Al -2.304 0.864 -3.559", "Al 0.998 3.606 -2.366", "Al 1.027 -3.649 -2.354", "Al -0.008 4.484 0.017", "Al -2.268 3.666 1.289", "Al 1.04 -3.671 2.397", "Al -2.268 -3.683 1.27", "Al 3.325 -2.846 -1.087", "Al -3.343 -2.827 -1.103"]}, "O bound to a vacancy on the Ni site": {"place in the crystal, Å": [5.726, 1.827, 2.117], "nearest atoms, from there": ["O -1.412 1.628 0.068", "Al -0.304 -2.188 0.919", "Al -1.235 -1.432 -1.467", "Al 0.915 -0.032 2.215", "Al 1.941 -1.404 -0.384", "Al -2.379 0.068 0.608", "Al -1.218 1.32 -1.72", "Al -0.053 2.224 1.131", "Al 2.04 1.432 -0.393", "Al 0.956 -0.008 -2.64", "Ni 3.26 -0.009 -1.84", "Ni -3.259 -0.026 -1.843", "Al -1.277 -1.385 3.25", "Al -1.29 1.41 3.319", "Ni 1.687 -3.631 0.53", "Ni 1.727 3.651 0.494", "Al 0.779 -3.633 -1.724", "Al 0.792 3.627 -1.758", "Al -2.409 3.441 -0.132", "Al 3.006 -2.23 2.011", "Al 4.202 -0.002 0.684", "Al 3 2.251 2.026", "Ni -3.27 0.01 2.882", "Ni 3.284 0.007 2.928", "Al -2.478 -3.665 -0.144", "Al -0.281 -2.24 -3.892", "Al -0.26 2.284 -3.975"]}, "O near the Al site 8d, with its atom gone and one or more others displaced": {"place of the site that lost its atom, Å": [1.123, 3.242, 1.742], "nearest atoms, from there": ["Ni 0.084 0.209 -0.003", "Ni -1.998 -1.413 0.378", "Al -1.95 0.86 1.263", "Ni 1.347 -1.455 -1.498", "Al 0.837 0.783 2.294", "Al -1.022 -1.231 -2.013", "Al 0.992 0.846 -2.223", "Al 2.087 -1.278 0.98", "Al -1.166 2.104 -1.201", "Al -0.009 -2.764 0.003", "Al 1.89 2.148 0.215", "Al -1.021 -1.421 2.592", "Al -3.307 0.026 -1.059", "Al 3.311 -0.021 -1.157", "Ni 1.31 -1.426 3.32", "O 1.128 3.832 0.817", "Al -2.251 0.859 -3.475", "Ni 3.019 2.249 -1.989", "Al -1.239 2.262 3.588", "Al -3.282 -2.794 -1.111", "Al -2.226 -3.652 1.272", "Al 1.048 -3.642 2.369", "Al -0.232 4.459 -0.231", "Al 1.014 3.639 -2.409", "Al 1.048 -3.673 -2.352", "Al 3.298 -2.842 -1.081", "Ni -0.252 2.232 -3.896", "Al 0.942 3.546 2.611", "Ni 2.956 2.198 2.748", "Al 3.328 4.505 -1.217", "Al 4.343 3.592 1.264", "Al 2.126 5.653 1.033", "Ni 1.289 5.905 -1.548", "Ni 1.307 5.889 3.348"]}}, "run_times": ["r²SCAN relaxation of the perfect crystal in our DFT code (16 atoms): 66 s on 8 vCPUs (AMD EPYC).", "r²SCAN relaxations from several starts, without symmetry, in our DFT code, 7 runs (64 to 65 atoms): 204 to 2,323 s each on 16 vCPUs (AMD EPYC, Intel Xeon 6975P-C).", "r²SCAN search for lower electronic states in our DFT code, 5 runs (64 to 65 atoms): 305 to 727 s each on 16 vCPUs (AMD EPYC, AMD EPYC 9R45, Intel Xeon, Intel Xeon 6975P-C).", "PBEsol stresses of the perfect crystal, for its volume, in our DFT code (16 atoms): 97 s on 8 vCPUs (AMD EPYC).", "PBEsol search for lower electronic states in our DFT code, 5 runs (64 to 65 atoms): 124 to 523 s each on 16 vCPUs (AMD EPYC, Intel Xeon).", "RPBE stresses of the perfect crystal, for its volume, in our DFT code (16 atoms): 182 s on 8 vCPUs (Intel Xeon).", "RPBE search for lower electronic states in our DFT code, 5 runs (64 to 65 atoms): 129 to 481 s each on 16 vCPUs (AMD EPYC, Intel Xeon 6975P-C, Intel Xeon Platinum 8488C).", "r²SCAN relaxation in our DFT code, 8 runs (192 to 193 atoms): 408 to 1,153 s each on 16 vCPUs (AMD EPYC, Intel Xeon, Intel Xeon 6975P-C).", "r²SCAN residual resistivity in our DFT code, 13 runs (64 to 193 atoms): 410 to 1,500 s each on 16 vCPUs (AMD EPYC, AMD EPYC 9755, Intel Xeon 6975P-C).", "PBEsol residual resistivity in our DFT code, 5 runs (192 to 193 atoms): 508 to 1,257 s each on 16 vCPUs (Intel Xeon, Intel Xeon 6975P-C).", "RPBE residual resistivity in our DFT code, 2 runs (192 to 193 atoms): 557 to 851 s each on 16 vCPUs (Intel Xeon 6975P-C, Intel Xeon Platinum 8375C).", "LAK stresses of the perfect crystal, for its volume, in our DFT code (16 atoms): 187 s on 8 vCPUs (Intel Xeon).", "LAK residual resistivity in our DFT code, 5 runs (192 to 193 atoms): 720 to 2,067 s each on 16 vCPUs (AMD EPYC, Intel Xeon 6975P-C, Intel Xeon Platinum 8488C).", "r²SCAN single point on the perfect supercell in our DFT code, 2 runs (64 to 192 atoms): 23 to 34 s each on 16 vCPUs (AMD EPYC).", "PBEsol single point on the perfect supercell in our DFT code (192 atoms): 43 s on 16 vCPUs (AMD EPYC).", "RPBE single point on the perfect supercell in our DFT code (192 atoms): 37 s on 16 vCPUs (AMD EPYC).", "r²SCAN stresses of the perfect crystal, for its volume, in our DFT code (16 atoms): 197 s on 8 vCPUs (Intel Xeon).", "RPBE residual resistivity in our DFT code, in which at least one calculation stopped for want of memory, 3 runs: 276 to 470 s each on 16 vCPUs (AMD EPYC, Intel Xeon, Intel Xeon 6975P-C).", "RPBE residual resistivity in our DFT code, 3 runs (192 atoms): 25 to 31 s each on one H100."]}